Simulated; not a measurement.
{"material": "amorphous SiO₂/largely crystalline HfO₂ with an oxide layer of 75% Ho and 25% Ti", "family": "dipole layers between amorphous silica and largely crystalline hafnia", "design": {"dopant": "Ti", "codopant": "Ho", "share": 75}, "added_cations_1e14_per_cm2": {"Ho": 5.44, "Ti": 1.81}, "method": "Learned potentials made this structure. NEP89 quenched the two films, and PET-MAD relaxed them, and then, with every mass set to 25 u, melted the middle of the stack at 5000 K, held it at 3200 K for 4.5 ps, cooled it to 1400 K in 9 ps and then to 100 K, and relaxed it. r²SCAN in our DFT code at 500 eV (PAW, Γ point, dipole correction) then relaxed it for up to 12 steps, towards 0.12 eV/Å. Atoms tagged 0 stayed where the potentials put them, and those tagged 2 moved as one body. The undoped stacks' and crystalline oxides' values were calculated beforehand in our DFT code, with the same PAW files. A threshold shift is the vacuum step of a blank, which is the same stack with a layer of HfO₂, less this stack's. The learned potential is poor for open 4f shells, so it melted Y in place of Ho, and only the DFT relaxation tells the two apart. There Ho is trivalent, with its 4f electrons held in the core, so their levels are left out of the gap.", "check_against_measurements": "This method missed its check: for six elements, differences between mean shifts were 0.32 V off, where 0.25 was allowed and predicting no change gives 0.44. That supports a large change's direction, and not its size. The other quantities are unchecked. No measured shift was compared for Ho. Measured with Ti alone, in other stacks: about +0.25 V for 1 nm of its oxide (Maeng et al., Applied Physics Letters 96, 082905, 2010).", "limits": "There is no silicon channel, gate metal or fixed charge, and the layer was put at the interface by hand. The potentials have no explicit long-range electrostatics. PET-MAD's energies favour large dipoles more than r²SCAN's do, so it probably exaggerates differences between layers. The slab's free faces can set its gap. The melt's height is fixed by an assumed volume for each oxide, which the added thickness mostly repeats.", "note": "This is one small glass. Its step scatters from glass to glass by 0.6 to 1.2 V, depending on the layer, so only the mean of many is a prediction. A state's shares are as our DFT code divides it among the atoms, and another division would give other shares.", "caution": "Some of these results are doubtful; see the notes after them.", "zero_of_the_shifts": "The blank only adds HfO₂ to HfO₂, which should shift nothing, yet its vacuum step lies 0.26 ± 0.05 V from that of the stack with no layer, for an unknown cause. So the zero of these shifts is unsure by about that much, and those from the blank were mostly more negative than the measured ones. This layer's mean shift is negative from the blank and positive from the stack with no layer, so the calculation doesn't show which way it moves a threshold.", "threshold_shift_of_all_cells_V": {"mean": -0.199, "standard_error": 0.074, "cells": 127, "mean_from_the_stack_with_no_layer": 0.061}, "r2SCAN": {"vacuum_step_hafnia_less_silica_eV": 0.088, "slab_gap_eV": 3.823, "highest_filled_state_shares": {"Si": 0.0, "O": 0.95, "Hf": 0.05, "Ho": 0.0, "Ti": 0.0}, "lowest_empty_state_shares": {"Si": 0.02, "O": 0.23, "Hf": 0.0, "Ho": 0.04, "Ti": 0.71}, "threshold_shift_V": -1.506, "largest_force_left_eV_per_angstrom": 0.111, "dopants": {"Ho": {"effective_coordination_number": 5.52, "oxygen_bond_angstrom": 2.262, "share_of_its_oxygens_on_Si": 0.56, "share_of_its_oxygens_on_Hf": 0.32}, "Ti": {"effective_coordination_number": 3.87, "oxygen_bond_angstrom": 1.838, "share_of_its_oxygens_on_Si": 0.38, "share_of_its_oxygens_on_Hf": 0.12}}, "Si_O_Si_bridges": 42, "oxygens_on_one_Si": 12, "O_O_bonds": 0}, "structure_from_the_learned_potentials": {"cell_angstrom": [10.5, 10.5, 29.0], "elements": "Si O O Si Si Si Si O O Si Si O Si O O O O O O Si O O Si O O O O Si O Si O Si O O O O O O Si O O O Si O Si O Si Si O Si O Si Si O O Si O O O O O O O Si O Si O O O O O O O O O Hf Hf Hf O O O Hf O Hf O Hf O Hf Hf Hf O O O Hf O O Hf Hf O O Hf Hf O O O Hf O O Hf O O Hf O O O O O Hf Hf O O Hf O O Hf O O Hf Hf O O O O O O O O O O O Hf O O O O O Ho O Ho O Ho Ho O O O Ti O Ho O O O O Ho O Ti", "tags": "000110000011010101110110011001011111011101001111100011011110010010101010121212222212222122112112112121211122111211212122112212222111211211211122111111111111111111111", "positions_angstrom": [[0.76, 0.581, 5.871], [4.452, 4.374, 8.037], [8.65, 3.185, 6.76], [5.942, 3.324, 11.064], [8.805, 4.156, 10.359], [4.683, 7.5, 6.57], [5.706, 1.906, 5.963], [0.191, 9.733, 6.577], [2.17, 0.05, 5.218], [8.631, 1.666, 6.171], [8.569, 7.104, 10.818], [2.948, 5.732, 9.736], [9.533, 9.768, 7.72], [4.67, 9.898, 17.932], [4.379, 6.017, 5.957], [2.638, 1.741, 12.08], [1.183, 1.844, 6.796], [1.454, 10.226, 10.914], [7.078, 4.583, 14.872], [8.508, 3.835, 15.318], [5.341, 3.475, 5.698], [5.526, 9.988, 9.267], [9.402, 2.533, 12.805], [3.704, 10.429, 7.473], [3.813, 7.754, 7.926], [4.476, 7.766, 10.42], [9.562, 3.052, 11.268], [9.352, 4.511, 7.364], [2.787, 3.875, 6.06], [1.811, 2.233, 13.41], [4.206, 8.718, 5.58], [5.844, 4.739, 13.885], [10.332, 9.946, 9.082], [5.275, 6.312, 13.814], [7.985, 10.001, 13.805], [9.963, 8.04, 10.7], [7.197, 1.58, 5.42], [7.862, 7.422, 12.205], [3.368, 4.209, 9.2], [9.344, 3.853, 13.826], [8.646, 0.603, 7.413], [4.327, 3.772, 10.506], [1.56, 3.396, 7.007], [2.054, 3.38, 8.553], [3.267, 7.348, 9.393], [1.77, 3.897, 13.186], [4.109, 6.691, 14.995], [2.866, 0.57, 10.989], [1.845, 8.072, 9.596], [7.62, 7.162, 7.719], [9.89, 1.242, 5.177], [4.726, 0.668, 8.503], [5.148, 9.268, 10.698], [2.685, 6.44, 14.049], [8.622, 8.436, 7.716], [0.634, 9.037, 10.14], [7.597, 7.006, 9.409], [3.596, 1.213, 9.624], [6.038, 4.459, 12.268], [9.582, 4.357, 8.96], [0.354, 4.46, 6.728], [3.884, 8.24, 15.328], [4.675, 0.869, 5.243], [4.265, 4.461, 6.412], [0.255, 1.753, 13.264], [3.661, 10.243, 5.848], [9.065, 5.566, 11.076], [8.454, 5.859, 7.135], [7.011, 8.692, 16.078], [5.608, 1.663, 7.58], [7.216, 3.745, 10.128], [6.298, 7.531, 6.832], [2.117, 3.043, 17.989], [6.496, 1.596, 23.82], [7.468, 6.65, 18.026], [5.058, 1.595, 22.294], [6.034, 1.808, 18.362], [10.314, 5.09, 22.29], [6.17, 10.344, 22.008], [8.941, 5.089, 23.758], [3.644, 6.85, 21.815], [10.308, 1.594, 22.291], [10.076, 3.209, 18.232], [5.056, 8.596, 22.3], [3.642, 10.348, 21.812], [7.643, 10.343, 23.392], [8.902, 3.335, 21.807], [3.603, 6.9, 19.749], [7.646, 6.843, 23.393], [7.647, 3.34, 23.39], [9.993, 10.416, 18.171], [2.308, 5.267, 19.29], [3.685, 8.6, 23.772], [0.669, 4.916, 18.011], [4.956, 6.944, 18.3], [8.896, 6.845, 21.808], [3.51, 10.251, 19.565], [8.574, 10.411, 19.658], [1.244, 8.595, 23.819], [7.507, 5.144, 20.069], [2.393, 6.845, 23.397], [8.653, 3.381, 19.714], [6.179, 3.343, 21.999], [10.032, 1.568, 20.199], [5.223, 1.607, 16.485], [3.328, 3.384, 19.669], [0.93, 3.342, 21.999], [6.502, 5.091, 23.82], [0.844, 1.548, 18.635], [2.55, 1.95, 14.827], [5.538, 0.412, 14.097], [2.395, 3.343, 23.394], [7.516, 1.65, 19.929], [4.73, 8.645, 20.245], [0.922, 6.845, 22.006], [2.054, 10.49, 18.03], [0.92, 10.346, 22.006], [8.796, 6.826, 19.632], [2.391, 10.346, 23.396], [8.937, 8.595, 23.763], [7.211, 3.478, 18.168], [6.31, 8.546, 17.944], [3.686, 1.595, 23.769], [3.652, 3.341, 21.811], [6.148, 5.206, 18.593], [6.171, 6.846, 22.009], [1.25, 5.092, 23.82], [10.307, 8.596, 22.292], [5.062, 5.092, 22.296], [1.989, 9.823, 14.331], [8.309, 2.354, 15.811], [10.03, 8.618, 20.123], [8.893, 10.346, 21.806], [4.763, 5.106, 20.201], [4.757, 1.564, 19.944], [6.497, 8.594, 23.823], [2.267, 1.588, 20.05], [7.218, 0.135, 17.945], [1.244, 1.598, 23.821], [10.478, 7.44, 14.257], [0.727, 8.759, 18.318], [4.69, 3.592, 18.182], [3.69, 5.094, 23.765], [8.936, 1.59, 23.765], [2.288, 8.431, 19.535], [9.44, 4.895, 16.098], [3.468, 4.979, 12.465], [4.477, 3.885, 14.079], [3.798, 0.018, 15.552], [1.65, 4.921, 16.278], [8.241, 7.977, 14.199], [0.504, 5.304, 14.536], [10.038, 5.052, 20.093], [1.365, 8.214, 16.53], [7.986, 1.838, 12.946], [6.687, 0.442, 12.715], [6.434, 9.467, 11.606], [3.548, 3.572, 16.203], [7.561, 8.631, 19.577], [3.944, 9.993, 11.504], [4.397, 5.606, 16.118], [5.871, 1.798, 11.452], [7.233, 0.488, 15.67], [10.348, 6.824, 18.231], [1.688, 8.204, 14.788]]}, "structure_after_r2SCAN": {"cell_angstrom": [10.5, 10.5, 29.0], "elements": "Si O O Si Si Si Si O O Si Si O Si O O O O O O Si O O Si O O O O Si O Si O Si O O O O O O Si O O O Si O Si O Si Si O Si O Si Si O O Si O O O O O O O Si O Si O O O O O O O O O Hf Hf Hf O O O Hf O Hf O Hf O Hf Hf Hf O O O Hf O O Hf Hf O O Hf Hf O O O Hf O O Hf O O Hf O O O O O Hf Hf O O Hf O O Hf O O Hf Hf O O O O O O O O O O O Hf O O O O O Ho O Ho O Ho Ho O O O Ti O Ho O O O O Ho O Ti", "tags": "000110000011010101110110011001011111011101001111100011011110010010101010121212222212222122112112112121211122111211212122112212222111211211211122111111111111111111111", "positions_angstrom": [[0.76, 0.581, 5.871], [4.452, 4.374, 8.037], [8.65, 3.185, 6.76], [5.943, 3.438, 10.918], [8.692, 4.222, 10.285], [4.683, 7.5, 6.57], [5.706, 1.906, 5.963], [0.191, 9.733, 6.577], [2.17, 0.05, 5.218], [8.631, 1.666, 6.171], [8.526, 7.144, 10.827], [2.916, 5.746, 9.7], [9.533, 9.768, 7.72], [4.326, 10.445, 17.4], [4.379, 6.017, 5.957], [2.502, 1.868, 11.919], [1.183, 1.844, 6.796], [1.444, 10.22, 10.888], [6.958, 4.97, 14.66], [8.411, 4.297, 15.107], [5.341, 3.475, 5.698], [5.476, 9.954, 9.249], [9.236, 2.742, 12.794], [3.704, 10.429, 7.473], [3.813, 7.754, 7.926], [4.362, 7.79, 10.453], [9.294, 3.041, 11.196], [9.352, 4.511, 7.364], [2.787, 3.875, 6.06], [1.69, 2.504, 13.199], [4.206, 8.718, 5.58], [5.768, 5.022, 13.608], [10.309, 9.971, 9.081], [5.148, 6.566, 13.368], [8.027, 10.231, 13.56], [9.932, 8.059, 10.684], [7.197, 1.58, 5.42], [7.876, 7.47, 12.239], [3.354, 4.21, 9.182], [9.245, 4.174, 13.623], [8.646, 0.603, 7.413], [4.298, 3.817, 10.48], [1.56, 3.396, 7.007], [2.054, 3.38, 8.553], [3.214, 7.371, 9.369], [1.679, 4.155, 12.862], [4.038, 7.05, 14.567], [2.814, 0.628, 10.946], [1.78, 8.063, 9.55], [7.62, 7.162, 7.719], [9.89, 1.242, 5.177], [4.726, 0.668, 8.503], [5.084, 9.283, 10.702], [2.602, 6.76, 13.659], [8.622, 8.436, 7.716], [0.6, 9.052, 10.132], [7.564, 7.041, 9.406], [3.58, 1.24, 9.582], [6.163, 4.566, 12.086], [9.582, 4.357, 8.96], [0.354, 4.46, 6.728], [3.82, 8.6, 14.868], [4.675, 0.869, 5.243], [4.265, 4.461, 6.412], [0.132, 2.016, 13.196], [3.661, 10.243, 5.848], [9.023, 5.603, 11.038], [8.454, 5.859, 7.135], [6.857, 9.241, 15.757], [5.608, 1.663, 7.58], [7.122, 3.917, 9.881], [6.298, 7.531, 6.832], [1.86, 3.585, 17.502], [6.171, 2.203, 23.323], [7.156, 7.237, 17.54], [4.732, 2.202, 21.798], [5.786, 2.417, 17.912], [9.988, 5.697, 21.793], [5.845, 10.951, 21.511], [8.615, 5.696, 23.262], [3.319, 7.457, 21.318], [9.983, 2.201, 21.794], [9.832, 3.854, 17.806], [4.73, 9.203, 21.803], [3.317, 10.955, 21.315], [7.318, 10.95, 22.895], [8.577, 3.942, 21.31], [3.277, 7.492, 19.261], [7.321, 7.449, 22.896], [7.321, 3.946, 22.893], [9.68, 10.987, 17.642], [2.01, 5.863, 18.788], [3.359, 9.207, 23.275], [0.38, 5.551, 17.51], [4.624, 7.539, 17.811], [8.571, 7.452, 21.311], [3.204, 10.843, 19.095], [8.29, 11.002, 19.176], [0.919, 9.202, 23.322], [7.186, 5.75, 19.566], [2.068, 7.452, 22.9], [8.352, 4.01, 19.227], [5.854, 3.95, 21.502], [9.717, 2.144, 19.695], [5.138, 2.136, 15.998], [3.013, 3.964, 19.193], [0.604, 3.949, 21.502], [6.176, 5.698, 23.323], [0.546, 2.142, 18.156], [2.456, 2.307, 14.607], [5.509, 0.614, 13.819], [2.07, 3.949, 22.897], [7.226, 2.275, 19.443], [4.446, 9.252, 19.728], [0.597, 7.451, 21.509], [1.744, 11.068, 17.606], [0.595, 10.952, 21.509], [8.479, 7.422, 19.147], [2.066, 10.953, 22.899], [8.611, 9.202, 23.266], [6.937, 4.104, 17.666], [6.009, 9.121, 17.556], [3.361, 2.202, 23.272], [3.326, 3.948, 21.314], [5.814, 5.802, 18.075], [5.846, 7.452, 21.512], [0.924, 5.699, 23.323], [9.982, 9.202, 21.795], [4.737, 5.699, 21.799], [1.925, 10.233, 14.027], [8.317, 2.839, 15.697], [9.732, 9.232, 19.63], [8.567, 10.952, 21.309], [4.446, 5.705, 19.696], [4.448, 2.127, 19.45], [6.171, 9.201, 23.326], [1.937, 2.196, 19.598], [6.904, 0.678, 17.558], [0.918, 2.205, 23.324], [10.452, 7.848, 14.001], [0.451, 9.352, 17.874], [4.414, 4.116, 17.733], [3.364, 5.7, 23.268], [8.611, 2.196, 23.268], [1.968, 9.035, 19.135], [9.315, 5.502, 15.712], [3.377, 5.284, 12.189], [4.382, 4.182, 13.753], [3.742, 0.441, 15.233], [1.495, 5.458, 15.824], [8.223, 8.271, 14.171], [0.393, 5.718, 14.078], [9.731, 5.689, 19.598], [1.399, 8.661, 16.249], [7.825, 2.079, 13.122], [6.694, 0.544, 12.516], [6.396, 9.45, 11.559], [3.328, 4.032, 15.808], [7.265, 9.199, 19.16], [3.916, 10.085, 11.487], [4.379, 6.0, 15.721], [5.998, 1.885, 11.201], [7.201, 1.011, 15.327], [10.024, 7.45, 17.716], [1.666, 8.612, 14.505]]}, "notes_on_the_results": {"known_limit": "Where our DFT code holds a lanthanide's 4f shell in the core, it uses pslibrary's PAW files with an added f projector. That projector was set by agreement with VASP, so a repeat in VASP isn't wholly independent. "}, "run_times": ["melt and quench of 2 cells with the learned potential PET-MAD, 64 runs (165 atoms): 2,099 to 6,058 s each on 4 vCPUs (AMD EPYC, Intel Xeon).", "r²SCAN relaxation in our DFT code, 128 runs (165 atoms): 140 to 911 s each on 16 vCPUs (AMD EPYC, Intel Xeon).", "HSE06 single point in our DFT code, 4 runs (165 atoms): 481 to 736 s each on 16 vCPUs (AMD EPYC)."]}